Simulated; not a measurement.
{"formula": "Na2MgThS4", "space_group": "P2/m", "property": "spin–orbit splittings at the band edges", "method": {"name": "r²SCAN with spin–orbit coupling", "program": "dft", "known_error": "In our tests on 11 semiconductors with no atom heavier than tellurium, r²SCAN's split-off energies were typically 5% under the measured ones (in Carrier and Wei, arXiv:cond-mat/0403409), while its gaps are usually too narrow, and its spin splittings have had only one test against measurement (Sakano et al., arXiv:1205.3005)."}, "notes": ["The bands, and so the gap, were made self-consistent with spin–orbit coupling, with no atom moved.", "The crystal has an inversion, which with time reversal keeps every level twofold, so no band's spins are split.", "Coordinates of k are in the reciprocal axes of the conventional cell.", "The remaining notes are on the crystal's structure and ground state.", "The gap in r²SCAN is typically 20 to 30% too narrow, by our tests."], "structure": {"cell": {"a": 6.741, "b": 4.034, "c": 7.019, "beta": 108.99}, "sites": [["Na", "1a", 0, 0, 0], ["Na", "1e", 0.5, 0.5, 0], ["Mg", "1f", 0, 0.5, 0.5], ["Th", "1g", 0.5, 0, 0.5], ["S", "2m", 0.231, 0, 0.721], ["S", "2n", 0.249, 0.5, 0.267]], "relaxed_in": "r²SCAN", "starting_structure": "a calculated one from the Alexandria database"}, "values": {"r²SCAN_gap_without_the_coupling_eV": 2.69, "r²SCAN_gap_with_the_coupling_eV": 2.68, "valence_top_at": "zone-boundary point k = (0, 0.5, 0)", "conduction_bottom_at": "Γ", "valence_spin_splitting_meV": 0, "valence_spin_splitting_coefficient_α_eV_Å": 0, "conduction_spin_splitting_meV": 0, "conduction_spin_splitting_coefficient_α_eV_Å": 0}, "ground_state": {"method": "r²SCAN", "program": "dft", "energy_above_hull_meV_per_atom": 40, "magnetic_order": "none"}, "notes_on_the_results": {"notes": ["Without the coupling, neither edge is a threefold level that lies clear of the other bands, so no split-off energy is given."]}, "run_times": {"this_property": ["r²SCAN+SOC single point with band energies (8 atoms, 54 k-points, with a search for the band edges over many further k-points): 11 s on 16 vCPUs (Intel Xeon)."]}}